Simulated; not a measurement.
{"formula": "C8H8Br2O2", "space_group": "P2_1/c", "property": "refractive index and optical absorption", "method": {"name": "r²SCAN+rVV10 by independent particles, moved to HSE06's gap, without excitons, local fields, phonons or spin–orbit coupling", "program": "dft", "known_error": "In our tests on three crystals of molecules or rare-gas atoms the refractive index was 6 to 9% too high, partly because their relaxed cells are denser than the measured ones."}, "notes": ["Local fields, which are strong in a molecule or a molecular ion, would lower the index most along its bonds, and can halve the birefringence, though they hardly changed a carbonate's.", "The onsets rest on HSE06's gap, which is too narrow in such crystals, and leave out excitons, which lower a real edge and so take back much of that error, or reverse it. In our two tests, that gap lay 0.3 and 0.4 eV above the measured edge of absorption.", "Coordinates of k are in the reciprocal axes of the conventional cell.", "The remaining notes are on the crystal's structure and ground state.", "In a crystal of molecules, the gap in r²SCAN+rVV10 was typically 35 to 45% narrower than by G₀W₀ in our tests."], "structure": {"cell": {"a": 6.366, "b": 8.321, "c": 10.662, "beta": 126.31}, "sites": [["C", "4e", 0.0949, 0.026, 0.1564], ["C", "4e", 0.1068, 0.5368, 0.8772], ["C", "4e", 0.1152, 0.0777, 0.9386], ["C", "4e", 0.2063, 0.1017, 0.0917], ["H", "4e", 0.0989, 0.0121, 0.6769], ["H", "4e", 0.135, 0.6649, 0.8687], ["H", "4e", 0.2077, 0.1402, 0.8942], ["H", "4e", 0.2255, 0.5011, 0.9988], ["O", "4e", 0.1987, 0.0572, 0.3069], ["Br", "4e", 0.4959, 0.2391, 0.2198]], "relaxed_in": "r²SCAN+rVV10", "starting_structure": "a measured one from the Crystallography Open Database"}, "values": {"refractive_index_at_long_wavelengths": 1.79, "electronic_permittivity": 3.19, "refractive_index_at_589_nm": 1.83, "refractive_index_at_589_nm_by_polarisation": {"along b": 1.77, "at 7° from a": 1.8, "nearly perpendicular to the ab plane": 1.93}, "birefringence_at_long_wavelengths": 0.148, "birefringence_at_589_nm": 0.166, "abbe_number": 21, "onset_of_direct_absorption_at_1_per_μm_eV": 4.08, "onset_above_band_gap_eV": 0.0, "onset_of_direct_absorption_at_10_per_μm_eV": 4.22, "direct_absorption_at_589_nm_per_μm": 0, "efficiency_of_an_ideal_solar_cell_0.5_μm_thick_by_direct_absorption_percent": 0.0}, "ground_state": {"method": "r²SCAN+rVV10", "program": "dft", "energy_above_hull_meV_per_atom": 279, "magnetic_order": "none"}, "notes_on_the_results": {"notes": ["Every transition is moved up by 0.79 eV, which makes the least direct gap 4.08 eV, as in HSE06. That is also its band gap.", "The transition across r²SCAN+rVV10's least direct gap, at the zone-boundary point k = (0.5, 0, 0), is weak: its Kane energy 2|p|²/m is 0.73 eV, as a mean over polarisations. The first transition at that point whose mean Kane energy is 1 eV or more lies 0.88 eV higher.", "Some polarisation reaches 1 per μm at 4.08 eV, and at 4.34 eV all of them do, a spread of 0.26 eV. The first polarisation lies nearly perpendicular to the bc plane and the last at 7° from c, 75° apart.", "Up to 11 eV, the mean ε₂, smoothed by 0.1 eV, has 6 peaks, of which the lowest in energy and the most prominent are 2.6 at 4.4 eV, 3.4 at 5.3 eV, 2.6 at 8.7 eV and 4.0 at 10.5 eV.", "The remaining notes are on the crystal's structure and ground state.", "Its volume ends 6% smaller than in the measured structure from which it began. The calculation leaves out thermal and zero-point expansion."]}, "run_times": {"this_property": ["HSE06 single point with band energies (40 atoms, 12 k-points, bands at 6 k-points): 20 s on 16 vCPUs (AMD EPYC).", "r²SCAN+rVV10 single point with independent-particle optics (40 atoms, 40 k-points, 171 bands, k·p interpolation between the k-points): 30 s on 16 vCPUs (AMD EPYC).", "r²SCAN+rVV10 single point with independent-particle optics (40 atoms, 40 k-points, 1 k-point for the optics, 59 empty bands): 24 s on 16 vCPUs (AMD EPYC).", "Together these used 20 vCPU-minutes."]}}